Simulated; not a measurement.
{"formula": "Sc4O4S3", "space_group": "Amm2", "property": "surface energy and band edges", "of": {"face": "(1 0 0)", "termination": "half a plane of ScOS, with ScO at 1.89 Å beneath it as cut"}, "method": {"name": "r²SCAN on a slab, with HSE06 for the band edges that are marked so", "program": "dft", "known_error": "In our tests on ten faces, ionisation energies were on average 0.4 eV off in HSE06 and 0.8 in r²SCAN, and up to 1.1 and 1.7 too low (MgO), and seven faces' affinities 0.3 and 0.4 eV off on average, and up to 0.9 and 1.2; the surface energy is untested."}, "notes": ["The band edges are the crystal's own, and leave out the face's states in the gap.", "The cut leaves half of one plane on each side, and a face that ends in a whole plane can have very different values.", "The cut breaks 10.1 Sc–O (2.09 to 2.11 Å) and 10.1 Sc–S (3.02 Å) bonds per nm², for the two new faces together.", "The slab is bare and stoichiometric. A learned potential (PET-OMat) chose its cut and starting positions, from which r²SCAN relaxed it, with its middle held. A reconstruction may have been missed.", "The remaining notes are on the crystal's structure and ground state.", "The gap in r²SCAN is typically 20 to 30% too narrow, by our tests."], "caution": "Some of these results are doubtful; see the notes after them.", "structure": {"cell": {"a": 7.825, "b": 3.513, "c": 11.323}, "sites": [["Sc", "2a", 0, 0, 0], ["Sc", "2b", 0.5, 0, 0.0134], ["Sc", "4c", 0.2381, 0, 0.677], ["O", "2a", 0, 0, 0.5928], ["O", "2b", 0.5, 0, 0.6139], ["O", "4c", 0.2459, 0, 0.0767], ["S", "2a", 0, 0, 0.3191], ["S", "4c", 0.3642, 0, 0.3436]], "relaxed_in": "r²SCAN", "starting_structure": "a calculated one from the Alexandria database", "slab": {"atoms": 66, "thickness_A": 23.5, "surface_cell": {"a": 3.51, "b": 11.32, "gamma": 90.0}}}, "values": {"surface_energy_J_per_m2": 0.96, "ionisation_energy_eV": 5.17, "electron_affinity_eV": 3.24, "ionisation_energy_hse06_eV": 5.56, "electron_affinity_hse06_eV": 2.98, "gap_at_face_eV": 1.65, "empty_surface_states_below_conduction_bottom_eV": 0.27, "tensile_surface_stress_averaged_over_directions_N_per_m": 0.9, "outer_atoms_move_out_from_slab_middle_A": {"O": -0.15, "Sc": -0.24, "S": -0.13}}, "ground_state": {"method": "r²SCAN", "program": "dft", "energy_above_hull_meV_per_atom": 52, "magnetic_order": "none"}, "notes_on_the_results": {"notes": ["Another cut of this face gives 0.98 J/m².", "Another cut of this face, which the learned potential puts about as low or lower, wasn't calculated to the end or failed a check."]}, "run_times": {"this_property": ["The learned potential PET-OMat, first guess at the structure, which DFT may not use (11 atoms): 7 s on 4 vCPUs (Intel Xeon).", "The learned potential PET-OMat, screening and relaxations of candidate slabs, 4 runs (at most 128 atoms): from 1.8 min (1 face) to 6.1 min (13 faces) on 16 vCPUs, summing to 12 min.", "r²SCAN single point, 22 runs: from 9 s (22 atoms, 96 k-points) to 9.2 min (110 atoms, 48 k-points, cell with vacuum) on 16 vCPUs, summing to 40 min.", "r²SCAN single point, 11 runs: from 12 s (11 atoms, 144 k-points) to 1.7 min (44 atoms, 12 k-points, cell with vacuum) on 4 vCPUs (Intel Xeon), summing to 6.5 min.", "r²SCAN relaxation in a fixed cell, 7 runs (cell with vacuum): from 24 s (44 atoms, 10 k-points, 7 steps) to 4.0 min (110 atoms, 12 k-points, 8 steps) on 16 vCPUs, summing to 11 min.", "r²SCAN single point with band energies, 2 runs (66 atoms, 12 k-points, bands at 23 k-points, cell with vacuum): 49 to 53 s each on 16 vCPUs (AMD EPYC).", "r²SCAN single point with band energies, 2 runs (11 atoms, bands at 1 k-point): 8 s (81 k-points) and 8 s (48 k-points) on 4 vCPUs (Intel Xeon).", "HSE06 single point with band energies (11 atoms, 81 k-points, bands at 7 k-points): 17 s on 16 vCPUs (AMD EPYC).", "HSE06 single point, 3 runs (cell with vacuum): from 65 s (44 atoms, 8 k-points) to 3.7 min (66 atoms, 9 k-points) on 16 vCPUs, summing to 6.0 min.", "Together these used 19 vCPU-hours.", "These runs were for 8 cuts of its faces together."]}}